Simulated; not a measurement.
{"formula": "MgAu3In", "space_group": "P2_1/m", "property": "Bader charges", "method": {"name": "r²SCAN, with Bader's analysis of the density", "program": "our DFT code", "known_error": "In our tests on over 100 crystals, our DFT code's and VASP's mean charges of an element differed by 0.01 e in the median, and by about 0.3 e at most, in perchlorates, where our DFT code's match a calculation with all the electrons."}, "notes": ["A Bader charge is not an oxidation state: in a salt it's usually smaller, and in an alloy it also counts how the atoms share the space.", "Our own script averages the atoms' charges, and gives any maximum of the density on a bond between two like atoms of a non-metal or metalloid to those atoms.", "Electrons between the atoms, as in an electride, count as an atom's unless the density has a maximum there.", "The values leave out spin–orbit coupling."], "structure": {"cell": {"a": 4.931, "b": 4.867, "c": 8.513, "beta": 96.87}, "sites": [["Mg", "2e", 0.162, 0.25, 0.1356], ["Au", "2e", 0.0892, 0.25, 0.7917], ["Au", "2e", 0.6432, 0.25, 0.9797], ["Au", "2e", 0.6855, 0.25, 0.3195], ["In", "2e", 0.5705, 0.25, 0.6259]], "relaxed_in": "r²SCAN", "starting_structure": "a calculated one from the Alexandria database"}, "values": {"mean_charges_e": {"Mg": 1.63, "Au": -0.78, "In": 0.71}, "mean_basin_volumes_Å3": {"Mg": 5.9, "Au": 25.1, "In": 20.2}}, "ground_state": {"method": "r²SCAN", "program": "our DFT code", "energy_above_hull_meV_per_atom": 63, "magnetic_order": "none"}, "run_times": {"this_property": ["Our DFT code, r²SCAN single point with Bader charges (10 atoms, 420 k-points): 21 s on 16 vCPUs (Intel Xeon)."]}}